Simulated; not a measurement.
{"formula": "Y5Ge3", "space_group": "I4/mcm", "property": "relaxed structure and formation energy", "method": {"name": "r²SCAN", "program": "dft", "known_error": "On alloys and other crystals with few anions or none in our tests, it missed measured formation enthalpies by 0.05 eV per atom and volumes by 1.5% on average. Its competing phases and elements may have used any of our builds. Put on one zero, their energies agreed within 0.13 meV per atom in nine of ten, but about one magnetic run in fifty ended in another state."}, "notes": ["A learned potential took the relaxation's first steps, and DFT finished it. No distortion of lower symmetry was looked for, except any that an order of spins or orbitals brings, so the crystal may be unstable against one.", "The hull is built from a list of measured and predicted phases of these elements, in the same method. Most of those were relaxed by a learned potential and then loosely by DFT, which in a few left the potential's cell as it was.", "In our tests the cohesive energies of 22 transition metals missed by 0.4 eV per atom on average, and a compound carries its elements' errors in proportion.", "The states at the Fermi level are averaged over about 0.1 eV.", "A label such as Y1 counts that element's sites, in the structure's order.", "The formation energy is relative to hcp Y (ferromagnetic in r²SCAN, unlike the real metal; the moments lower that metal by about 40 meV per Y atom) and diamond Ge."], "caution": "Some of these results are doubtful; see the notes after them.", "structure": {"cell": {"a": 7.758, "c": 13.39}, "sites": [["Y", "4c", 0, 0, 0], ["Y", "16l", 0.1602, 0.6602, 0.1449], ["Ge", "4a", 0, 0, 0.25], ["Ge", "8h", 0.3564, 0.8564, 0]], "relaxed_in": "r²SCAN", "before_relaxation": {"source": "a calculated one from the Alexandria database", "space_group": "I4/mcm", "cell": {"a": 7.745, "c": 13.459}, "sites": [["Y", "4c", 0, 0, 0], ["Y", "16l", 0.1619, 0.6619, 0.1453], ["Ge", "4a", 0, 0, 0.25], ["Ge", "8h", 0.3596, 0.8596, 0]]}}, "values": {"formation_energy_eV_per_atom": -0.846, "energy_above_hull_meV_per_atom": 81, "cohesive_energy_eV_per_atom": 4.88, "band_gap_eV": 0.0, "states_at_fermi_level_per_eV_per_atom": 0.66, "unenhanced_sommerfeld_coefficient_mJ_per_K2_per_mol_of_atoms": 1.56, "density_g_per_cm3": 5.46, "volume_Å3_per_atom": 25.19, "magnetic_order": "ferromagnetic", "kind_of_order_is_decided_in_this_method": true, "net_moment_μB_per_formula_unit": 0.89, "dimensions_of_bonding": 3, "is_polar": false, "nearest_neighbours_Å": {"Y–Ge": 2.9}, "neighbours": {"Y1": "6 Ge (4 at 2.98 and 2 at 3.35 Å) and 8 Y at 3.50 Å", "Y2": "5 Ge (1 at 2.90, 2 at 3.06 and 2 at 3.24 Å) and 6 Y at 3.44 to 3.76 Å", "Ge1": "10 Y (8 at 3.24 and 2 at 3.35 Å)", "Ge2": "8 Y (2 at 2.90, 2 at 2.98 and 4 at 3.06 Å)"}, "shortest_distances_of_other_pairs_Å": {"Ge–Ge": 3.15}, "lowest_mixture_of_other_formulas": [{"formula": "Y4Ge3", "space_group": "I-43d", "share_of_atoms": 0.875, "formation_energy_eV_per_atom": -1.013, "structure_is_by_analogy": true}, {"formula": "Y", "share_of_atoms": 0.125}], "energy_above_that_mixture_meV_per_atom": 40}, "measured": ["Measured on Y5Ge3 (P63/mcm): band gap 0 eV (metallic, no gap).", "Measured on Y5Ge3 (hexagonal, P63/mcm): density 5.4 g/cm³.", "Measured on Y5Ge3 (P63/mcm): formation enthalpy -718.4 kJ/mol (298.15 K).", "Measured on Y5Ge3 (P63/mcm): formation enthalpy -719 kJ/mol, or -0.931 eV per atom (give or take 0.052, at 298 K)."], "notes_on_the_results": {"notes": ["The crystal lies 81 meV per atom above another structure of this formula, one from the Materials Project in space group P6_3/mcm. That structure has a formation energy of −0.927 eV per atom and 25.2 Å³ per atom, and is listed with 16 atoms in its primitive cell. On its own mesh of k-points, that structure's gap is zero in r²SCAN. The Materials Project or the COD lists a sample in that space group.", "DFT often gives a metal weak moments that the real one lacks, so this one's may not be real."]}, "run_times": {"relaxation_and_ground_state": ["The learned potential PET-MAD, first guess at the structure, which DFT may not use (16 atoms): 18 s on 4 vCPUs (Intel Xeon).", "r²SCAN single point, 4 runs (16 atoms): from 14 s (5×5×5 k-mesh, light settings) to 29 s (3×3×3 k-mesh, spin-polarised) on 4 vCPUs (AMD EPYC), summing to 92 s.", "r²SCAN single point, 8 runs (16 atoms, spin-polarised): from 11 s to 50 s (both of those: 5×5×5 k-mesh, light settings) on 16 vCPUs (AMD EPYC), summing to 3.4 min.", "r²SCAN relaxation, 3 runs (16 atoms, 4 steps): from 10 s (5×5×5 k-mesh) to 23 s (5×5×5 k-mesh, spin-polarised) on 16 vCPUs (AMD EPYC), summing to 44 s.", "r²SCAN single point with band energies (16 atoms, 245 k-points, bands at 70 k-points, spin-polarised): 44 s on 16 vCPUs (AMD EPYC).", "Together these used 85 vCPU-minutes."]}}